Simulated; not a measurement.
{"formula": "KSeF5", "space_group": "Pnma", "property": "relaxed structure and formation energy", "method": {"name": "r²SCAN", "program": "dft", "known_error": "On oxides and halides in our tests, it missed measured formation enthalpies by 0.07 eV per atom and volumes by 1% on average. Its competing phases and elements may have used any of our builds. Put on one zero, their energies agreed within 0.13 meV per atom in nine of ten, but about one magnetic run in fifty ended in another state."}, "notes": ["A learned potential took the relaxation's first steps, and DFT finished it. No distortion of lower symmetry was looked for, except any that an order of spins or orbitals brings, so the crystal may be unstable against one.", "The hull is built from a list of measured and predicted phases of these elements, in the same method. Most of those were relaxed by a learned potential and then loosely by DFT, which in a few left the potential's cell as it was.", "A label such as F1 counts that element's sites, in the structure's order.", "The formation energy is relative to bcc K, trigonal Se and F₂ molecules.", "The gap of a halide in r²SCAN is typically 25 to 35% too narrow, by our tests."], "structure": {"cell": {"a": 9.703, "b": 5.914, "c": 7.526}, "sites": [["K", "4c", 0.1611, 0.25, 0.1376], ["Se", "4c", 0.0847, 0.25, 0.6426], ["F", "4c", 0.2572, 0.25, 0.7053], ["F", "8d", 0.0689, 0.0279, 0.8172], ["F", "8d", 0.1449, 0.0305, 0.4807]], "relaxed_in": "r²SCAN", "before_relaxation": {"source": "a guess, made by putting other elements into another crystal's structure, and relaxing or resizing it with learned potentials", "space_group": "Pnma", "cell": {"a": 9.597, "b": 5.93, "c": 7.574}, "sites": [["K", "4c", 0.1645, 0.25, 0.1387], ["Se", "4c", 0.0824, 0.25, 0.6442], ["F", "4c", 0.2569, 0.25, 0.7107], ["F", "8d", 0.0646, 0.0294, 0.8185], ["F", "8d", 0.147, 0.0305, 0.4849]]}}, "values": {"formation_energy_eV_per_atom": -2.245, "energy_above_hull_meV_per_atom": 0, "cohesive_energy_eV_per_atom": 3.36, "band_gap_eV": 5.15, "gap_is_direct": true, "least_direct_gap_eV": 5.15, "density_g_per_cm3": 3.28, "volume_Å3_per_atom": 15.42, "magnetic_order": "none", "dimensions_of_bonding": 3, "is_polar": false, "nearest_neighbours_Å": {"Se–F": 1.74, "K–F": 2.77}, "neighbours": {"K": "13 F at 2.77 to 3.38 Å", "Se": "5 F (1 at 1.74, 2 at 1.86 and 2 at 1.87 Å)", "F1": "1 Se at 1.74 Å and 2 K at 3.10 Å", "F2": "1 Se at 1.86 Å and 3 K (1 at 2.79, 1 at 2.89 and 1 at 3.37 Å)", "F3": "1 Se at 1.87 Å and 2 K at 2.77 and 2.89 Å"}, "lowest_mixture_of_other_formulas": [{"formula": "KSe2F9", "space_group": "P-1", "share_of_atoms": 0.571, "formation_energy_eV_per_atom": -2.054, "structure_is_by_analogy": true}, {"formula": "K2SeF6", "space_group": "P-3m1", "share_of_atoms": 0.429, "formation_energy_eV_per_atom": -2.385, "structure_is_from": "OQMD"}], "energy_above_that_mixture_meV_per_atom": -50}, "notes_on_the_results": {"notes": ["Learned potentials relaxed some other structures of this formula and put them higher, and DFT didn't calculate them, so one may still be lower. The nearest is in space group Pbcm, and is estimated to lie about 15 meV per atom higher.", "The relaxed crystal is itself among the listed phases, one built by analogy with a form of CsTeF₅.", "No moments survive from a start with parallel spins.", "The band gap is direct, at Γ. The valence bands are as high at a point near k = (0, 0.2, 0), to within 0.01 eV. Here k is in the reciprocal axes of the conventional cell."]}, "run_times": {"relaxation_and_ground_state": ["The learned potential PET-MAD, first guess at the structure, which DFT may not use (28 atoms): 17 s on 4 vCPUs (AMD EPYC).", "r²SCAN single point (28 atoms, 24 k-points, spin-polarised): 43 s on 4 vCPUs (Intel Xeon).", "r²SCAN single point (28 atoms, 90 k-points): 13 s on 16 vCPUs (Intel Xeon).", "r²SCAN relaxation (28 atoms, 24 k-points, 7 steps): 21 s on 16 vCPUs (Intel Xeon).", "r²SCAN single point with band energies, 2 runs (28 atoms, 24 k-points): 8 s (bands at 15 k-points) and 17 s (bands at 57 k-points) on 16 vCPUs (Intel Xeon).", "Together these used 20 vCPU-minutes."]}}